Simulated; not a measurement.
{"film": "amorphous In–Ga–Zn oxide (In:Ga:Zn = 10:1:1)", "defect": "one H in an oxygen vacancy", "method": "Plane-wave PAW DFT in VASP 6.6.1, with the potentials In_d, Ga_d_GW, Zn, O and H, at 450 eV, in a periodic amorphous cell of about 72 metal atoms, made self-consistent at the one k-point (¼, ¼, ¼). Each run begins with a rough one in PBEsol, which in a charged cell gives a BRMIX warning, as it starts from neutral atoms. Every run is a single point at a structure that r²SCAN relaxed in our DFT code, in a cell that a learned potential had quenched. A defect's structure is a minimum from a search about one site. It needn't be the lowest there, nor its charge the stable one. The cell has one defect for about 100 O, and a uniform background cancels any charge. Its O are matched to the perfect film's by the least movement, which also names any vacant site, and a distance from the defect is from the nearest of that site and its H. r²SCAN and LAK are meta-GGAs, and HSE06 is a screened hybrid. A quadrupole coupling, as NMR sees it, is C_Q = eQV_zz/h, where V_zz is the largest principal value in size of the electric field gradient at the nucleus, with the atoms at rest and no spin. η is that tensor's asymmetry, from 0 to 1, and near 1 the sign of C_Q means little. Q is 2.85783 for ²H, −25.58 for ¹⁷O, 772 for ¹¹⁵In, 107 for ⁷¹Ga and 122 for ⁶⁷Zn, in mb (Pyykkö, Mol. Phys. 116, 1328, 2018), the last good to 8%. The cores are frozen, so their polarisation is left out. The atoms described are any H, any hydroxyl's O, the nearest metal to any H on metal and, where electrons are trapped, the nearby metal or pair of metals whose spheres gain most s electrons in r²SCAN. Beside an H, those must also match the metals that hold the electrons in our DFT code. If that leaves no O or no metal, the most changed one is added, which is that within 4 Å whose 1s level the defect moves most, up or down. In, Ga and Zn count as bonded to O within 2.65, 2.35 and 2.5 Å, and to H within 2.45, 2.2 and 2.25, and H to O within 1.3.", "film's_making": "The film is modelled by 7 cubic, periodic and stoichiometric cells of 177 atoms, with no surface and no hydrogen of their own. A learned potential cooled each from a melt, at 30 K/ps from 1,900 to 700 K, at no pressure. Most compositions were cooled more slowly, but those like this one then tend to crystallise. 1 more of this film's cells was dropped for beginning to crystallise. r²SCAN relaxed the cells to zero pressure, though a cube keeps a shear stress of about 1 GPa, and aged them: it put a vacancy (neutral, and +2) or a proton at each O, or a hydride beside each metal atom, relaxed, undid that and relaxed again, and kept any form that was over 0.04 eV lower with no O–O or metal–metal bond. A wider search can still find lower ones. A sputtered or ALD film isn't made so, and its structure may differ.", "known_errors": "Against PySCF's r²SCAN with all electrons in 11 small molecules, the gradients at In, Ga and Zn were on average 10 to 12% too small with the usual potentials, and 2 to 4% with semicore ones, which free the next s and p shells. With either they were about 4% too small at O, and 3% too large at H. In four cells of amorphous InGaZnO₄, semicore potentials raised In's by 10%, Ga's by 9% and Zn's by 4%. No value here is corrected for that. In five defects' cells with the usual potentials, a cutoff of 600 eV or four k-points moved an element's in r²SCAN by under 1% on average. No larger cell was tried, and no second code has repeated a film.", "lab_check": "Against seven measured couplings of Zn, Ga and O in crystalline oxides and hydroxides, r²SCAN's median miss was 20%, which misses our bar of 15%, LAK's 20% and HSE06's 18%. r²SCAN's were 20 to 26% too small at three Ga, 43% at the one Zn, and up to 17% too large at three O. With semicore potentials, which we tried afterwards, its median miss was 18%. We found none at In or H, or in a film.", "series": "Quadrupole couplings: single H atoms in oxygen vacancies in amorphous In–Ga–Zn oxide (In:Ga:Zn = 10:1:1)", "cell": {"name": "cell 2, site 141", "atoms_with_no_defect": "In60 Ga6 Zn6 O105", "side_Å": 13.31, "film's_density_g/cm³": 6.57}, "charge": "+1", "hydrogen_is": "H on metal", "metals_about_the_vacant_site_in_the_perfect_film": "In3", "atoms_within_4_Å_of_the_defect_or_described_below,_by_their_numbers_in_this_cell,_xyz_in_Å": "the vacant site: -0.38 -0.49 0.21; H 176: 0.00 0.00 0.00; In 8: 0.11 -0.50 -1.75; In 15: 0.80 1.37 1.12; In 3: -1.65 -1.19 2.03; O 136: -0.50 0.55 2.55; O 115: 0.11 -2.27 2.01; O 116: 1.37 -2.11 -1.14; O 170: -1.99 -0.20 -2.02; O 84: 2.27 -0.09 1.65; O 97: -1.51 2.51 0.11; O 148: -3.31 -0.33 0.87; O 137: 0.14 1.40 -2.71; O 112: 1.34 2.72 -0.37; In 50: 0.79 -3.33 0.40; In 41: -2.16 1.89 -1.85; In 9: -3.67 -1.07 -1.16; In 40: 1.53 -1.22 3.23; O 139: 3.00 0.65 -2.23; O 129: 0.20 -1.20 -3.71; In 34: 3.33 -1.48 -1.53; In 4: 1.95 2.51 -2.40", "nuclei": [{"nucleus": "²H of atom 176", "is": "an H on metal", "neighbours_(and_how_many_O_each_metal_has)": "In at 1.83 Å (4 O), In at 1.94 Å (4 O); nearest O at 2.66 and 2.75 Å", "C_Q_MHz": {"r²SCAN": 0.064, "LAK": 0.066, "HSE06": 0.065}, "η": {"r²SCAN": 0.31, "LAK": 0.3, "HSE06": 0.32}}, {"nucleus": "¹⁷O of atom 115", "is": "the most changed O within 4 Å", "neighbours_(and_how_many_O_each_metal_has)": "In at 2.04 Å (4 O), In at 2.07 Å (5 O), In at 2.15 Å (5 O)", "from_the_defect_Å": 2.58, "in_the_perfect_film": "In at 2.04 Å (4 O), In at 2.13 Å (5 O), In at 2.15 Å (6 O)", "moved_from_there_Å": 0.35, "in_the_perfect_film_in_r²SCAN": {"C_Q_MHz": 3.71, "η": 0.75}, "C_Q_MHz": {"r²SCAN": 5.28, "LAK": 4.85, "HSE06": 5.54}, "η": {"r²SCAN": 0.32, "LAK": 0.31, "HSE06": 0.34}}, {"nucleus": "¹¹⁵In of atom 8", "is": "the nearest metal to an H on metal", "neighbours": "O at 2.08, 2.13, 2.13 and 2.13 Å; H at 1.83 Å; nearest metal In at 3.07 Å", "from_the_defect_Å": 1.83, "in_the_perfect_film": "O at 2.03, 2.07, 2.15, 2.16 and 2.19 Å; nearest metal In at 3.08 Å", "moved_from_there_Å": 0.24, "in_the_perfect_film_in_r²SCAN": {"C_Q_MHz": 371, "η": 0.69}, "C_Q_MHz": {"r²SCAN": 321, "LAK": 317, "HSE06": 336}, "η": {"r²SCAN": 0.46, "LAK": 0.47, "HSE06": 0.45}}], "other_atoms_within_4_Å": {"columns": "the atom (and its neighbours), its distance from the defect in Å, C_Q in MHz in the perfect film in r²SCAN, the same here in r²SCAN, LAK and HSE06, and η here in r²SCAN", "rows": ["In 15 (4 O and 1 H, was 6 O) 1.94 -244 -219 -217 -232 0.52", "In 3 (5 O, was 6 O) 2.33 187 347 342 365 0.30", "O 136 (In2Ga) 2.56 2.61 3.71 3.44 3.92 0.49", "O 116 (In3) 2.74 5.02 5.66 5.21 5.95 0.58", "O 170 (In3, was In3Zn) 2.76 1.42 3.46 3.19 3.69 0.09", "O 84 (In3) 2.81 4.01 4.23 3.87 4.53 0.44", "O 97 (In3, was In4) 2.93 2.78 2.74 2.56 2.83 0.83", "O 148 (In4) 3.00 3.23 3.53 3.30 3.74 0.60", "O 137 (In4) 3.05 -1.44 1.58 1.43 1.70 0.55", "O 112 (In4) 3.06 -2.75 -2.65 -2.48 -2.77 0.92", "In 50 (4 O) 3.08 259 166 163 175 0.53", "In 41 (6 O) 3.41 -182 -222 -220 -232 0.59", "In 9 (5 O) 3.61 -133 -131 -131 -137 0.48", "In 40 (5 O) 3.65 -125 -129 -127 -137 0.19", "O 139 (In4) 3.79 -2.95 -2.91 -2.70 -3.09 0.38", "O 129 (In3) 3.90 5.14 5.33 4.91 5.59 0.44", "In 34 (5 O) 3.96 113 101 99 107 0.45", "In 4 (6 O) 3.99 169 134 134 140 0.47"]}, "run_times": ["r²SCAN ground state, with core levels and field gradients, in VASP, 2 runs (177 atoms): 630 to 661 s each on 16 vCPUs (Intel Xeon).", "LAK ground state, with core levels and field gradients, in VASP (177 atoms): 1,117 s on 16 vCPUs (AMD EPYC).", "HSE06 ground state, with core levels and field gradients, in VASP (177 atoms): 3,631 s on 16 vCPUs (AMD EPYC)."]}